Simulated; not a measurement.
{"formula": "RhPd2Zn5", "space_group": "I4/mmm", "property": "plasma frequency and Fermi velocity", "method": {"name": "r²SCAN", "program": "The DFT code and BoltzTraP2 26.3.1", "known_error": "In our tests on 28 metals, its plasma frequencies missed the measured ones by 13% in the median and were mostly too high, most of all in the magnets Fe and FeSn, at 1.7 and 2.6 times the measured."}, "notes": ["BoltzTraP2 interpolated the bands from 180 irreducible k-points. The sums over the Fermi surface are at 300 K, without spin–orbit coupling. The plasma frequency is Drude's, unscreened. All electrons are taken to have one mean free path λ, which isn't calculated. Correlations that make electrons heavier are left out."], "structure": {"cell": {"a": 3.883, "c": 14.625}, "sites": [["Rh", "2a", 0, 0, 0], ["Pd", "4e", 0, 0, 0.246], ["Zn", "2b", 0, 0, 0.5], ["Zn", "8g", 0, 0.5, 0.1269]], "relaxed_in": "r²SCAN", "starting_structure": "a calculated one from the Alexandria database"}, "values": {"plasma_frequency_eV": 5.52, "rms_fermi_velocity_1e5_m_per_s": 8.26, "resistivity_times_mean_free_path_1e-16_ohm_m2": 13.8, "lowest_plasma_frequency_eV": 5.51, "highest_plasma_frequency_eV": 5.52, "resistivity_times_mean_free_path_along_best_axis_1e-16_ohm_m2": 13.7, "resistivity_times_mean_free_path_along_worst_axis_1e-16_ohm_m2": 13.9}, "ground_state": {"method": "r²SCAN", "program": "dft", "energy_above_hull_meV_per_atom": 40, "magnetic_order": "none"}, "notes_on_the_results": {"notes": ["The plasma frequency is 5.52 eV in the ab plane and 5.51 along c, with a root mean square of 5.52. On their own k-mesh, these sums have 0.24 states per eV and atom at the Fermi level.", "The resistivity times λ is 13.9 × 10⁻¹⁶ Ω m² in the ab plane and 13.7 along c, with a harmonic mean of 13.8."]}, "run_times": {"this_property": ["r²SCAN single point with band energies, 2 runs (8 atoms, 400 k-points): 15 s (bands at 87 k-points) and 20 s (bands at 180 k-points) on 4 vCPUs (AMD EPYC).", "r²SCAN single point with band energies (8 atoms, 400 k-points, bands at 320 k-points): 13 s on 16 vCPUs (AMD EPYC).", "BoltzTraP2, band interpolation and Boltzmann transport, 2 runs (8 atoms, 6 bands): 13 s (180 irreducible k-points) and 19 s (87 irreducible k-points) on 4 vCPUs (AMD EPYC).", "Together these used 7.9 vCPU-minutes."]}}